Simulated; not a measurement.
{"formula": "Hf3N4", "space_group": "I-43d", "property": "point defect", "of": {"defect": "N vacancy"}, "method": {"name": "r²SCAN supercell at one k-point, searched from several starting structures in PBEsol, relaxed in VASP, given its energies by single points in our DFT code, corrected for its size, and set against HSE06's band edges", "program": "VASP 6.6.1 for the supercells' structures, with our DFT code for their energies, our DFT code for the band edges and the permittivity, and pydefect 0.10.1 for the correction", "known_error": "Seven anion vacancies' levels were 0.6 eV from measured ones on average; formation energies were 0.5 eV off for Schottky and Frenkel pairs, nearly all in halides, and a like calculation of neutral oxygen vacancies was 0.8 eV off. All those tests but the oxygen vacancies' had VASP's energies for the supercells, and not our DFT code's. The cells weren't relaxed again in our DFT code, which would usually change the energies only slightly. A capture's relaxation and emission peak are more sensitive to that."}, "notes": ["Charges from +3 to +1 were calculated, in a supercell of 56 atoms whose images lie 9.5 Å apart. There, at one mean-value k-point, away from Γ, VASP relaxed five defect structures with PBEsol, and then, with r²SCAN, the best at each charge that the defect held. A relaxation stops, often at its first step in the second functional, once it is predicted to gain under 4 meV more in the first or 8 meV in the second, and that gain is counted. One that runs out of steps may have up to 50 meV left. The size correction (after Kumagai and Oba) uses a static permittivity of 41.", "The remaining notes are on the crystal's structure and ground state.", "The measured crystal that matches it was made under high pressure, and may be only metastable at normal pressure.", "A real form can lie above another if it is made at high pressure or temperature. DFT can also misrank two forms, as r²SCAN puts rutile above anatase, and hcp Co above bcc.", "The gap in r²SCAN is typically 20 to 30% too narrow, by our tests.", "With spin–orbit coupling a gap in r²SCAN is usually too narrow, so it needn't be nearer the real one than the gap without."], "caution": "Some of these results are doubtful; see the notes after them.", "structure": {"cell": {"a": 6.708}, "sites": [["Hf", "12a", 0.375, 0, 0.25], ["N", "16c", 0.0649, 0.0649, 0.0649]], "relaxed_in": "r²SCAN", "starting_structure": "a measured one from the Crystallography Open Database"}, "values": {"host_band_gap_eV": 1.95, "stable_charges": [3, 2, 1, 0], "further_charges_may_be_stable": true, "transition_levels": [{"charges": "+3/+2", "above_valence_band_eV": 0.6, "below_conduction_band_eV": 1.35}, {"charges": "+2/+1", "above_valence_band_eV": 0.91, "below_conduction_band_eV": 1.03}, {"charges": "+1/0", "above_valence_band_eV": 1.94, "below_conduction_band_eV": 0.0, "kind": "shallow donor"}], "formation_energy_with_fermi_level_at_valence_band_top_eV": {"+3": 0.0, "+2": 0.6, "+1": 1.52, "0": 3.46}, "formation_energy_with_fermi_level_in_mid_gap_eV": 2.49, "growth_for_these_energies": {"chemical_potentials_from_elements_at_0_K_eV": {"N": 0.0}, "in_equilibrium_with": ["solid Hf₄N₅ from Alexandria"]}, "unpaired_electrons": {"+3": 0, "+2": 1, "+1": 0}, "capture_of_a_carrier": {"charge_before": 2, "captures": "electron", "zero_phonon_line_eV": 1.03, "relaxation_energy_eV": 0.36, "mean_phonon_energy_meV": 50, "huang_rhys_factor": 7.3, "classical_barrier_to_nonradiative_capture_eV": 0.31, "emission_peak_if_radiative_eV": 0.67, "emission_width_at_300_K_eV": 0.37}}, "ground_state": {"method": "r²SCAN", "program": "our DFT code", "energy_above_hull_meV_per_atom": 87, "magnetic_order": "none"}, "notes_on_the_results": {"notes": ["Aligned by the mean electrostatic potential, HSE06's valence-band top lies 0.41 eV below r²SCAN's, and its conduction-band bottom 0.18 eV above r²SCAN's, whose gap is 1.36 eV with the supercell's settings. These values leave out spin–orbit coupling, which narrows the ground state's gap by 0.11 eV. Unless it is said below, a deep level stays put while those edges move, so its depth changes by that edge's shift.", "The formation energies and levels are from single points in our DFT code with r²SCAN, at the same k-point, on the structures that VASP relaxed: the perfect cell's and the defect's at charges of +3, +2 and +1. The elements' energies are our DFT code's too, as the chemical potentials are. The structures, the spins, the orbitals that decide which states count, the band masses and the relaxation that follows a capture are VASP's. So are r²SCAN's own gap and band edges above.", "The level (+1/0) is shallow: no supercell had that charge, and a hydrogen-like model with a calculated band mass of 0.43 free-electron masses binds it by under 0.01 eV.", "At a charge of +3, its 6 nearest Hf (at first 2.19 to 2.46 Å away) move about 0.1 Å outwards, and its 3 nearest N (at first 2.63 Å away) move about 0.25 Å inwards. At a charge of +2, with one unpaired electron and 53% of the atoms' spin on three Hf, its 6 nearest Hf (at first 2.19 to 2.46 Å away) move about 0.1 Å outwards, and its 3 nearest N (at first 2.63 Å away) move about 0.15 Å inwards. At a charge of +1, its 6 nearest Hf (at first 2.19 to 2.46 Å away) move about 0.05 Å outwards, and its 3 nearest N (at first 2.63 Å away) move about 0.1 Å inwards.", "By these energies the crystal can't form from N₂ at 1000 K and 1 bar (−1.03 eV for N), so the growth that needs the least of that gas is taken, whether or not it is the best.", "At a charge of +2 the defect can capture an electron from the conduction-band bottom, which frees 1.03 eV. The atoms then move, by 1.6 amu^½ Å in mass-weighted distance, and give 0.36 eV to phonons, so the emission peaks at 0.67 eV. Of that relaxation, 0.19 eV is the correction for the cell's size, mostly for the ions' polarisation beyond it. The motion and its forces are only those within the cell. By the forces that set off that motion, the phonons' mean energy is 50 meV, and so the Huang–Rhys factor is 7.3. That makes the band 0.32 eV wide at half its height in the cold, and 0.37 eV at 300 K. The two states' parabolas cross 0.31 eV up, which is the classical barrier to capture without light. Any error in HSE06's gap passes into these energies. Stiff modes rule the phonons' mean energy, so the Huang–Rhys factor is a lower bound. In our tests in GaN, this method's emission peaks were 0.15 to 0.9 eV too low.", "No run was made at a charge of 0, so a deeper state there isn't ruled out. No run was made at a negative charge, since the search stops where PBEsol shows no level of the defect's own for more electrons, so such a state isn't ruled out. No search was made for a distortion that traps its electron on the host's atoms, and one so light is taken to stay free.", "The remaining notes are on the crystal's structure and ground state.", "The crystal lies 87 meV per atom above another structure of this formula, one from OQMD in space group C2/m."]}, "run_times": {"this_property": ["Our DFT code, HSE06 single point with band energies (14 atoms, 5×5×5 k-mesh, bands at 1 k-point): 54 s on 16 vCPUs (AMD EPYC).", "Our DFT code, r²SCAN single point with band energies (14 atoms, 5×5×5 k-mesh, bands at 4 k-points): 10 s on 4 vCPUs (AMD EPYC).", "Our DFT code, r²SCAN DFPT Γ-point phonons, permittivity and Born charges with their ground state (14 atoms, 6×6×6 k-mesh, further k-points of its own for the field's response): 65 s on 16 vCPUs (AMD EPYC).", "pydefect, finite-size charge corrections, 10 runs: 2 to 3 s each on 4 vCPUs, summing to 21 s.", "Our DFT code, r²SCAN single point, 4 runs (1 k-point): from 35 s (56 atoms) to 64 s (55 atoms, spin-polarised, charged cell) on 4 vCPUs (Intel Xeon), summing to 3.0 min.", "Its runs, timed or not, include those on the perfect crystal, and any on an element, but not those behind its hull of competing phases."]}}